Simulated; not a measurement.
{"formula": "FePt", "space_group": "P4/mmm", "property": "dilute substitutional solute", "of": {"solute": "Sc"}, "method": {"name": "r²SCAN supercell, relaxed in a fixed cell and corrected for its strain", "program": "dft", "known_error": "In pure non-magnetic metals, plain r²SCAN missed 22 measured heats of solution by 0.13 eV on average and up to 0.5, 32 changes of volume by 0.6 Å³ and up to 3.8, with transition metals' the worst, and 18 bindings with a vacancy by 0.07 eV and up to 0.2, and all three heats at saturation were 0.3 to 0.7 eV too high; no compound was checked; no magnet was checked in this functional."}, "notes": ["Those differ slightly, which adds to the error of any difference between the runs, and can by itself fail a check.", "One atom of Sc took the place of one of Fe or Pt in a ferromagnetic supercell of 64 atoms that repeats every 10.7 Å, and the atoms were relaxed in the fixed cell. Each of two unlike sites was calculated.", "No site between the atoms was calculated. Each relaxation kept its starting symmetry, so a lower form with less would have been missed. Zero-point motion and the entropy of vibrations are left out.", "The values leave out spin–orbit coupling.", "The remaining notes are on the crystal's structure and ground state.", "r²SCAN can give a metal moments that are too large, or that the real one lacks, and can choose the wrong order."], "structure": {"cell": {"a": 2.732, "c": 3.726}, "sites": [["Fe", "1a", 0, 0, 0], ["Pt", "1d", 0.5, 0.5, 0.5]], "relaxed_in": "r²SCAN", "starting_structure": "a measured one from the Crystallography Open Database"}, "values": {"replaces": "Fe", "heat_of_solution_from_its_element_eV": -2.34, "chemical_potential_of_the_replaced_atom_for_that_heat_from_its_element_eV": -0.43, "heat_of_solution_at_saturation_eV": 0.67, "change_of_volume_Å3_per_solute_atom": 6.2, "solute_moment_μB": -0.1}, "ground_state": {"method": "r²SCAN", "program": "dft", "energy_above_hull_meV_per_atom": 0, "magnetic_order": "ferromagnetic"}, "notes_on_the_results": {"notes": ["Its heat of solution on Fe is −2.34 eV, counted from hcp Sc (space group P6_3/mmc, ferromagnetic in r²SCAN, unlike the real metal; the moments lower it by about 40 meV per atom), so dissolving it gives off heat. That is for the growth of the host that favours the solute most, with a chemical potential, counted from the element at 0 K, of −0.43 eV for Fe, in equilibrium with solid Fe₃Pt₅ from Alexandria. It would be −0.76 eV on Pt, in the growth that favours each. So those differences aren't site preferences. In a growth in which the host is poorest in Fe, the Sc prefers the site of Fe to that of Pt by 1.94 eV. In a growth in which the host is poorest in Pt, the Sc prefers the site of Fe to that of Pt by 1.22 eV. At saturation the heat on Fe is 0.67 eV, with chemical potentials, counted from the elements at 0 K, of −2.65 eV for Sc and −0.07 eV for Fe, in equilibrium with solid Fe₃Pt from Alexandria and solid ScPt₃ from the Materials Project. That heat depends on how stable solid Fe₃Pt really is, for which only a predicted structure was used. The higher that is, the less dissolves.", "Relaxing moves the nearest atoms: 8 Pt by 0.02 Å outwards on average; 4 Fe by 0.14 Å outwards on average. By the cell's stress and the host's bulk modulus, each atom of Sc would swell the crystal by 6.2 Å³, or 45% of a mean atom's volume. For the fixed cell's strain, 0.02 eV has been taken off its energy there. The Sc has a moment of 0.11 μB, against the host's. It changes the crystal's net moment by −4.18 μB."]}, "run_times": {"this_property": ["Choice of a supercell: 3 s on 16 vCPUs (Intel Xeon).", "r²SCAN single point, 3 runs (2 atoms, 6,144 k-points, spin-polarised): 12 to 16 s each on 4 vCPUs (AMD EPYC), summing to 43 s.", "r²SCAN single point, 7 runs (64 atoms, spin-polarised): from 39 s (16 k-points) to 4.5 min (192 k-points) on 16 vCPUs (AMD EPYC), summing to 16 min.", "r²SCAN relaxation in a fixed cell, 5 runs (64 atoms, 16 k-points, spin-polarised): from 42 s (2 steps) to 2.2 min (5 steps) on 16 vCPUs (AMD EPYC), summing to 7.4 min.", "r²SCAN single point (64 atoms, 16 k-points, spin-polarised): 2.5 min on 16 vCPUs (AMD EPYC).", "Together these used 6.9 vCPU-hours.", "Its runs, timed or not, include those on the perfect crystal, but not any shared ones behind its elements' energies and its competing phases."]}}